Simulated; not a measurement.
{"formula": "C20H6F10N2", "space_group": "P-1", "property": "spin–orbit splittings at the band edges", "method": {"name": "r²SCAN with spin–orbit coupling", "program": "dft", "known_error": "In our tests on 11 semiconductors with no atom heavier than tellurium, r²SCAN's split-off energies were typically 5% under the measured ones (in Carrier and Wei, arXiv:cond-mat/0403409), while its gaps are usually too narrow, and its spin splittings have had only one test against measurement (Sakano et al., arXiv:1205.3005)."}, "notes": ["The bands, and so the gap, were made self-consistent with spin–orbit coupling, with no atom moved.", "The crystal has an inversion, which with time reversal keeps every level twofold, so no band's spins are split.", "Coordinates of k are in the reciprocal axes of the conventional cell."], "caution": "The crystal's structure or ground state is in some doubt; see the notes after the results.", "values": {"r²SCAN_gap_without_the_coupling_eV": 1.94, "r²SCAN_gap_with_the_coupling_eV": 1.94, "valence_top_at": "near k = (0.46, −0.46, 0.54)", "conduction_bottom_at": "zone-boundary point k = (0.5, 0, −0.5)", "valence_spin_splitting_meV": 0, "valence_spin_splitting_coefficient_α_eV_Å": 0, "conduction_spin_splitting_meV": 0, "conduction_spin_splitting_coefficient_α_eV_Å": 0}, "structure": {"cell": {"a": 5.735, "b": 7.78, "c": 9.871, "alpha": 111.59, "beta": 99.53, "gamma": 96.3}, "sites": [["C", "2i", 0.0423, 0.3582, 0.2042], ["C", "2i", 0.1847, 0.6939, 0.2379], ["C", "2i", 0.2238, 0.5277, 0.255], ["C", "2i", 0.2661, 0.0061, 0.9368], ["C", "2i", 0.3221, 0.8357, 0.9388], ["C", "2i", 0.3644, 0.8513, 0.2906], ["C", "2i", 0.3613, 0.3138, 0.6193], ["C", "2i", 0.4062, 0.1527, 0.6401], ["C", "2i", 0.442, 0.1665, 0.9962], ["C", "2i", 0.4557, 0.5312, 0.3291], ["H", "2i", 0.091, 0.2541, 0.2483], ["H", "2i", 0.085, 0.0143, 0.8904], ["H", "2i", 0.401, 0.2986, 0.9944], ["N", "2i", 0.1588, 0.6663, 0.886], ["F", "2i", 0.0314, 0.2901, 0.8243], ["F", "2i", 0.1442, 0.3181, 0.5492], ["F", "2i", 0.2322, 0.0031, 0.5932], ["F", "2i", 0.3169, 1.0097, 0.2786], ["F", "2i", 0.4927, 0.6204, 0.6479]], "relaxed_in": "r²SCAN+rVV10", "starting_structure": "a measured one from the Crystallography Open Database"}, "ground_state": {"method": "r²SCAN+rVV10", "program": "dft", "energy_above_hull_meV_per_atom": 364, "magnetic_order": "none"}, "notes_on_the_results": {"notes": ["Without the coupling, neither edge is a threefold level that lies clear of the other bands, so no split-off energy is given.", "The remaining notes are on the crystal's structure and ground state.", "Its volume ends 8% smaller than in the measured structure from which it began. The calculation leaves out thermal and zero-point expansion.", "In our tests on crystals of molecules, so narrow a gap in r²SCAN+rVV10 was typically 25 to 40% narrower than HSE06's, which may itself be too narrow."]}, "run_times": {"this_property": ["r²SCAN single point, 2 runs (38 atoms): 5 s (30 k-points) and 16 s (112 k-points) on 16 vCPUs.", "r²SCAN single point with band energies, 3 runs (38 atoms, 30 k-points): from 8 s (bands at 30 k-points) to 19 s (bands at 118 k-points) on 16 vCPUs, summing to 39 s.", "r²SCAN+SOC single point with band energies (38 atoms, 30 k-points, with a search for the band edges over many further k-points): 20 s on 16 vCPUs (AMD EPYC).", "Together these used 21 vCPU-minutes."]}}